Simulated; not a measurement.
{"formula": "AlSb", "space_group": "F-43m", "property": "the gap in a hybrid made for molecules, with unscreened exchange at long range", "method": {"name": "a long-range corrected hybrid, starting from the crystal as relaxed in r²SCAN+rVV10", "program": "dft", "settings": {"hybrid": "LC-wPBE"}, "run_in": "LC-ωPBE", "as_run": ["The DFT code calculated the crystal as relaxed in r²SCAN+rVV10, with no atom moved, in LC-ωPBE, which has no exact exchange at short range and 100% at long range, on PBE."], "in_general": "CAM-B3LYP (Yanai et al., 2004) and LC-ωPBE (Vydrov and Scuseria, 2006) lack a crystal's screening. Spin–orbit coupling and zero-point motion are left out. Allowing for those, in our tests CAM-B3LYP's gaps were 1 to 3 eV too wide in semiconductors and main-group oxides, and LC-ωPBE's 4 to 5, reaching 5 and 7 with partly filled d shells. CAM-B3LYP was within about 1 eV in alkali halides and alkaline-earth fluorides. The DFT code gives the levels and the moments. Our own scripts find the band edges, taking levels between the k-mesh's points from a like hybrid of shorter range."}, "notes": ["The DFT code calculated the crystal as relaxed in r²SCAN+rVV10, with no atom moved, in LC-ωPBE, which has no exact exchange at short range and 100% at long range, on PBE."], "values": {"band_gap_by_LC-ωPBE_in_eV": 5.73}, "structure": {"cell": {"a": 6.159}, "sites": [["Al", "4a", 0, 0, 0], ["Sb", "4c", 0.25, 0.25, 0.25]], "relaxed_in": "r²SCAN+rVV10", "starting_structure": "a measured one from the Crystallography Open Database"}, "notes_on_the_results": {"notes": ["Band gap (LC-ωPBE): 5.73 eV, indirect, from Γ to a point near k = (0.89, 0, 0). The least direct gap is 6.74 eV, at Γ. r²SCAN+rVV10's own gap is 1.44 eV, and its least direct gap is 2.09 eV. Here k is in the reciprocal axes of the conventional cell."]}, "run_times": {"this_calculation": ["LC-ωPBE single point (2 atoms, 6×6×6 k-mesh): 17 s on 16 vCPUs (Intel Xeon).", "The DFT code, double-range-separated hybrid single point with band energies (2 atoms, 6×6×6 k-mesh, bands at 3 k-points): 8 s on 16 vCPUs (Intel Xeon).", "Together these used 6.7 vCPU-minutes."]}}